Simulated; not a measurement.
{"formula": "LiTl", "space_group": "Cmce", "property": "optical response and colour of a metal", "method": {"name": "r²SCAN", "program": "dft", "known_error": "In our tests on 21 metals, its reflectance near 633 nm missed the measured one by 4 percentage points in the median, but by 19 to 28 in copper, TiN and AuAl₂, and in an earlier test by 38 in VN."}, "notes": ["The spectrum is that of independent particles, without local fields or spin–orbit coupling. The free electrons' damping isn't calculated, but taken as 0.1 eV. The transitions between bands are smeared by 0.1 eV, and their lifetimes, which would smooth peaks and dips, are left out.", "A reflectance is a flat surface's at normal incidence, and the colour is that of its mirror reflection in daylight. They and ε are means over polarisations. The film is free-standing and has that mean ε, and the sunlight is AM1.5G. The sphere is far smaller than the wavelength, and a value for a range is a mean over photon energy.", "The lowest plasmon is taken as the first energy at which ε₁ rises through zero with an ε₂ under 2, or under 5 if that zero is sharp. The strongest peak of energy loss can lie far higher. Over 8 eV ε₁ often grazes zero, so the plasmon can be many eV wide, and another zero could have counted. Its energy hasn't been tested against measurement."], "caution": "The crystal's structure or ground state is in some doubt; see the notes after the results.", "values": {"unscreened_plasma_energy_of_free_electrons_eV": 3.37, "least_unscreened_plasma_energy_over_polarisations_eV": 3.12, "polarisation_of_plasmon_and_onset": "along c", "lowest_plasmon_eV": 10.03, "interband_onset_eV": null, "reflectance_percent": {"450 nm": 74, "550 nm": 73, "633 nm": 72, "650 nm": 73}, "permittivity_at_633_nm": {"ε1": -17, "ε2": 21}, "interband_ε2": {"0.5 eV": 110, "0.75 eV": 67, "1 eV": 55, "1.25 eV": 47, "1.5 eV": 33, "2 eV": 20, "3 eV": 7.2, "5 eV": 2.9}, "plasmonic_quality_−ε1/ε2_at_633_nm": 0.82, "colour_CIELAB": {"L*": 88, "a*": 0, "b*": -1, "C*": 1}, "sunlight_absorbed_by_an_opaque_piece_percent": 26, "daylight_through_a_10_nm_film_percent": 21, "width_of_hyperbolic_range_eV": 0.0, "absorption_of_a_small_sphere_in_water_um2_per_um3": {"400 to 700 nm": 13, "700 to 1350 nm": 3.2}, "mean_interband_ε2_from_800_to_2500_nm": 58}, "structure": {"cell": {"a": 11.557, "b": 11.978, "c": 7.723}, "sites": [["Li", "8d", 0.1536, 0, 0], ["Li", "8e", 0.25, 0.1755, 0.25], ["Li", "8f", 0, 0.1945, 0.9084], ["Tl", "8f", 0, 0.0907, 0.2428], ["Tl", "16g", 0.1417, 0.1228, 0.6013]], "relaxed_in": "r²SCAN", "starting_structure": "a calculated one from the Materials Project"}, "ground_state": {"method": "r²SCAN", "program": "dft", "energy_above_hull_meV_per_atom": 86, "magnetic_order": "none"}, "notes_on_the_results": {"notes": ["The free electrons' plasma energy is 3.37 eV (3.1 along a, 3.2 along b and 3.7 along c). The plasmon is given for light polarised along c, where the crystal conducts best. With the transitions between bands, the lowest plasmon lies at 10.03 eV, where that polarisation's ε₁ rises through zero and ε₂, with the free electrons' part, is 0.44.", "For light polarised along c, the ε₂ of the transitions between bands is already over 1 at 0.3 eV, the lowest energy that is looked at, so no onset is given. A clear window, in which it stays under 1 just above the plasmon, is looked for only where the plasmon lies under 5 eV.", "At 633 nm, depending on the polarisation, it reflects 70% along a, 75% along b and 72% along c, a contrast of 5 points.", "The absorption of a small sphere of it in water has no strong, clear peak between 0.5 and 5 eV, but rises to 173 μm² per μm³ by 5 eV. The sphere's plasmon needs ε₁ near −3.5 and a small ε₂.", "The remaining notes are on the crystal's structure and ground state.", "The crystal's relaxation moved far from the starting structure.", "The crystal lies 86 meV per atom above another structure of this formula, a measured one (COD 1537705) in space group Pm-3m."]}, "run_times": {"this_property": ["r²SCAN single point with independent-particle optics (24 atoms, 120 k-points, 60-point k-mesh for the optics, 249 bands, k·p interpolation between the k-points): 56 s on 16 vCPUs (AMD EPYC)."]}}